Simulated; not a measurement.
{"series": "Wet etching of Si(GeH₃)(OH)F–GeH₃, with 3 further water molecules", "what_changes": "the etchant", "about": "These values are gathered from the members' own records, and the series may have further members that aren't given here. A pair of members is compared in the methods that have both. The methods disagree on it if two put it in opposite orders, each by more than any stated margin, and it's otherwise too close to tell if one is within that margin. Signs are counted likewise. A percentage is null where the mean size is within the margin. Agreement between methods doesn't show that they're right.", "quantities": [{"quantity": "the free-energy barrier at 25 °C, in kJ/mol, as the largest rise from the separate reactants, their complex or an intermediate", "methods_and_checks": ["Each cluster is a free molecule, whose name gives the bond that breaks after a dash, or as atoms 1 and 2 of its SMILES, and one step's rate isn't a film's etch rate. The functionals' values are def2-TZVPD single points by PySCF 2.15.1, in SMD water unless another continuum is named, on B3LYP-D4's structures, which a learned potential proposed, and with B3LYP-D4's vibrations. Any CCSD(T) is Psi4 1.11's DLPNO, with MP2's correction to the basis limit and ωB97M-V's solvation. The separate reactants are the cluster alone, and the etchant with its waters, each at 1 mol/L but for water, which is pure. Every method's barrier is along the path whose top is the lowest found by ωB97M-V, though it may start from a minimum beside that path, and every method's highest free energy is on that same path, which needn't be the lowest by the other methods. These calculations missed their check against measurements. ωB97M-V's barriers are 13 kJ/mol (17%) off on average for molecules in water, and order 49 of 53 clearly different pairs rightly, but its differences are about as far off as the measured ones are large. Against films' etch rates it's 27 kJ/mol (30%) off for Si, Ge and their compounds, and 44 (54%) too low for metals' oxides. It orders only 24 of 35 clear pairs of films rightly, and wrongly makes nitride faster than silica in dilute HF, and Ge slower than Si in H₂O₂.", {"for": ["OH⁻"], "about": "Water's own path also runs in such a bath, so a barrier above water's doesn't mean that this etchant slows the step."}, {"for": ["H₂O₂, as an oxidant", "HO₂⁻, as an oxidant", "peracetic acid, as an oxidant"], "about": "In our oxidations by peroxides, ωB97M-V is on average 14 kJ/mol (about 12% of the barrier) above CCSD(T) at 100 highest saddles whose O–O is over 1.7 Å, by up to 49, but on average level with it at 292 shorter ones. So a barrier with a long O–O is probably too high, and its choice between two mechanisms with unlike O–O lengths is unreliable."}, {"for": ["H₂O₂, as an oxidant", "HO₂⁻, as an oxidant", "peracetic acid, as an oxidant"], "about": "The products' complex is the lowest oxidised form that was found, which may lie further steps beyond the last saddle."}], "members": [{"member": "water", "note": "Associative.", "PBE0-D3(BJ)": 66.0, "LC-ωPBE-D3(BJ)": 84.4}, {"member": "OH⁻", "note": "Associative.", "ωB97M-V": 43.4, "PBE0-D3(BJ)": 43.0, "r²SCAN-D4": 39.5, "LC-ωPBE-D3(BJ)": 41.9, "ωB97M-V in C-PCM": 41.1}, {"member": "HF", "note": "Associative.", "ωB97M-V": 57.1, "PBE0-D3(BJ)": 64.3, "r²SCAN-D4": 56.3, "LC-ωPBE-D3(BJ)": 79.7}, {"member": "F⁻", "note": "Associative.", "ωB97M-V": 25.3, "PBE0-D3(BJ)": 32.9, "r²SCAN-D4": 23.6, "LC-ωPBE-D3(BJ)": 54.3, "ωB97M-V in C-PCM": 22.3}, {"member": "HF₂⁻", "note": "Associative. Its record lists a doubt.", "ωB97M-V": 44.9, "PBE0-D3(BJ)": 49.9, "r²SCAN-D4": 39.6, "LC-ωPBE-D3(BJ)": 72.7, "ωB97M-V in C-PCM": 40.3}, {"member": "H₂O₂, as an oxidant", "note": "Oxidation in several steps.", "ωB97M-V": 83.9, "PBE0-D3(BJ)": 68.1, "r²SCAN-D4": 37.7, "LC-ωPBE-D3(BJ)": 104.2, "ωB97M-V in C-PCM": 84.0}, {"member": "HO₂⁻, as an oxidant", "note": "Oxidation in several steps.", "ωB97M-V": 45.9, "PBE0-D3(BJ)": 44.7, "r²SCAN-D4": 40.6, "ωB97M-V in C-PCM": 43.3}, {"member": "peracetic acid, as an oxidant", "note": "Oxidation in several steps.", "ωB97M-V": 65.6, "PBE0-D3(BJ)": 54.5, "r²SCAN-D4": 35.2, "LC-ωPBE-D3(BJ)": 83.6, "ωB97M-V in C-PCM": 70.0}]}, {"quantity": "the path's highest free energy above the separate reactants at 25 °C, in kJ/mol", "methods_and_checks": ["Each cluster is a free molecule, whose name gives the bond that breaks after a dash, or as atoms 1 and 2 of its SMILES, and one step's rate isn't a film's etch rate. The functionals' values are def2-TZVPD single points by PySCF 2.15.1, in SMD water unless another continuum is named, on B3LYP-D4's structures, which a learned potential proposed, and with B3LYP-D4's vibrations. Any CCSD(T) is Psi4 1.11's DLPNO, with MP2's correction to the basis limit and ωB97M-V's solvation. The separate reactants are the cluster alone, and the etchant with its waters, each at 1 mol/L but for water, which is pure. Every method's barrier is along the path whose top is the lowest found by ωB97M-V, though it may start from a minimum beside that path, and every method's highest free energy is on that same path, which needn't be the lowest by the other methods. These calculations missed their check against measurements. ωB97M-V's barriers are 13 kJ/mol (17%) off on average for molecules in water, and order 49 of 53 clearly different pairs rightly, but its differences are about as far off as the measured ones are large. Against films' etch rates it's 27 kJ/mol (30%) off for Si, Ge and their compounds, and 44 (54%) too low for metals' oxides. It orders only 24 of 35 clear pairs of films rightly, and wrongly makes nitride faster than silica in dilute HF, and Ge slower than Si in H₂O₂.", {"for": ["OH⁻"], "about": "Water's own path also runs in such a bath, so a barrier above water's doesn't mean that this etchant slows the step."}, {"for": ["H₂O₂, as an oxidant", "HO₂⁻, as an oxidant", "peracetic acid, as an oxidant"], "about": "In our oxidations by peroxides, ωB97M-V is on average 14 kJ/mol (about 12% of the barrier) above CCSD(T) at 100 highest saddles whose O–O is over 1.7 Å, by up to 49, but on average level with it at 292 shorter ones. So a barrier with a long O–O is probably too high, and its choice between two mechanisms with unlike O–O lengths is unreliable."}, {"for": ["H₂O₂, as an oxidant", "HO₂⁻, as an oxidant", "peracetic acid, as an oxidant"], "about": "The products' complex is the lowest oxidised form that was found, which may lie further steps beyond the last saddle."}], "members": [{"member": "water", "PBE0-D3(BJ)": 66.0, "LC-ωPBE-D3(BJ)": 84.4}, {"member": "OH⁻", "ωB97M-V": 22.3, "PBE0-D3(BJ)": 22.3, "r²SCAN-D4": 12.8, "LC-ωPBE-D3(BJ)": 27.1, "ωB97M-V in C-PCM": 11.5}, {"member": "HF", "ωB97M-V": 57.1, "PBE0-D3(BJ)": 64.3, "r²SCAN-D4": 56.3, "LC-ωPBE-D3(BJ)": 79.7}, {"member": "F⁻", "ωB97M-V": 25.3, "PBE0-D3(BJ)": 32.9, "r²SCAN-D4": 23.6, "LC-ωPBE-D3(BJ)": 54.3, "ωB97M-V in C-PCM": 17.6}, {"member": "HF₂⁻", "ωB97M-V": 44.9, "PBE0-D3(BJ)": 49.9, "r²SCAN-D4": 39.6, "LC-ωPBE-D3(BJ)": 72.7, "ωB97M-V in C-PCM": 40.3}, {"member": "H₂O₂, as an oxidant", "ωB97M-V": 83.9, "PBE0-D3(BJ)": 68.1, "r²SCAN-D4": 37.7, "LC-ωPBE-D3(BJ)": 104.2, "ωB97M-V in C-PCM": 84.0}, {"member": "HO₂⁻, as an oxidant", "ωB97M-V": 31.0, "PBE0-D3(BJ)": 30.8, "r²SCAN-D4": 23.9, "ωB97M-V in C-PCM": 23.4}, {"member": "peracetic acid, as an oxidant", "ωB97M-V": 65.6, "PBE0-D3(BJ)": 54.5, "r²SCAN-D4": 35.2, "LC-ωPBE-D3(BJ)": 83.6, "ωB97M-V in C-PCM": 70.0}]}, {"quantity": "the free energy of the whole reaction with the neutral reagent, between separate molecules with no explicit water at 25 °C, in kJ/mol", "methods_and_checks": ["Each cluster is a free molecule, whose name gives the bond that breaks after a dash, or as atoms 1 and 2 of its SMILES, and one step's rate isn't a film's etch rate. The functionals' values are def2-TZVPD single points by PySCF 2.15.1, in SMD water unless another continuum is named, on B3LYP-D4's structures, which a learned potential proposed, and with B3LYP-D4's vibrations. Any CCSD(T) is Psi4 1.11's DLPNO, with MP2's correction to the basis limit and ωB97M-V's solvation. The separate reactants are the cluster alone, and the etchant with its waters, each at 1 mol/L but for water, which is pure.", "Against eight measured equilibria, ωB97M-V's net reactions are 28 kJ/mol (109%) too favourable for the four in which HF replaces a borate's OH, and 6 (47%) off on average for the rest.", {"for": ["HF"], "about": "Against the NBS tables (Wagman et al., J. Phys. Chem. Ref. Data 11, Suppl. 2, 1982), ωB97M-V in SMD hydrates a lone HF 14 kJ/mol (43%) too weakly, and a water 4 kJ/mol (16%) too strongly, which by itself makes the side with HF too high."}], "members": [{"member": "water", "ωB97M-V": -112.3, "PBE0-D3(BJ)": -96.6, "r²SCAN-D4": -110.6, "LC-ωPBE-D3(BJ)": -103.5, "CCSD(T)": -108.7, "ωB97M-V in C-PCM": -117.0}, {"member": "HF", "ωB97M-V": -142.8, "PBE0-D3(BJ)": -124.4, "r²SCAN-D4": -140.6, "LC-ωPBE-D3(BJ)": -132.5, "CCSD(T)": -139.1, "ωB97M-V in C-PCM": -143.5}, {"member": "H₂O₂, as an oxidant", "ωB97M-V": -474.9, "PBE0-D3(BJ)": -453.7, "r²SCAN-D4": -465.8, "LC-ωPBE-D3(BJ)": -468.8, "CCSD(T)": -482.1, "ωB97M-V in C-PCM": -471.9}, {"member": "peracetic acid, as an oxidant", "ωB97M-V": -478.2, "PBE0-D3(BJ)": -454.7, "r²SCAN-D4": -459.7, "LC-ωPBE-D3(BJ)": -473.2, "CCSD(T)": -482.7, "ωB97M-V in C-PCM": -473.3}], "agreement": {"margin": 4.0, "all methods": {"on_each_member's_sign": {"agree": 4, "disagree": 0}, "on_each_pair's_order": {"agree": 5, "disagree": 1}}, "PBE0-D3(BJ) against ωB97M-V": {"on_each_member's_sign": {"agree": 4, "disagree": 0}, "on_each_pair's_order": {"agree": 5, "disagree": 0, "too_close_to_tell": 1}, "mean_difference": 19.7, "mean_absolute_difference_as_percent_of_the_mean_size": 6.5, "mean_absolute_difference_in_changes_between_members_as_percent_of_their_mean_size": 1.8}, "r²SCAN-D4 against ωB97M-V": {"on_each_member's_sign": {"agree": 4, "disagree": 0}, "on_each_pair's_order": {"agree": 5, "disagree": 0, "too_close_to_tell": 1}, "mean_difference": 7.87, "mean_absolute_difference_as_percent_of_the_mean_size": 2.6, "mean_absolute_difference_in_changes_between_members_as_percent_of_their_mean_size": 4.0}, "LC-ωPBE-D3(BJ) against ωB97M-V": {"on_each_member's_sign": {"agree": 4, "disagree": 0}, "on_each_pair's_order": {"agree": 5, "disagree": 0, "too_close_to_tell": 1}, "mean_difference": 7.55, "mean_absolute_difference_as_percent_of_the_mean_size": 2.5, "mean_absolute_difference_in_changes_between_members_as_percent_of_their_mean_size": 1.3}, "CCSD(T) against ωB97M-V": {"on_each_member's_sign": {"agree": 4, "disagree": 0}, "on_each_pair's_order": {"agree": 5, "disagree": 0, "too_close_to_tell": 1}, "mean_difference": -1.1, "mean_absolute_difference_as_percent_of_the_mean_size": 1.6, "mean_absolute_difference_in_changes_between_members_as_percent_of_their_mean_size": 2.9}, "ωB97M-V in C-PCM against ωB97M-V": {"on_each_member's_sign": {"agree": 4, "disagree": 0}, "on_each_pair's_order": {"agree": 5, "disagree": 0, "too_close_to_tell": 1}, "mean_difference": 0.625, "mean_absolute_difference_as_percent_of_the_mean_size": 1.1, "mean_absolute_difference_in_changes_between_members_as_percent_of_their_mean_size": 2.3}}}]}